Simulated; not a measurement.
{"formula": "MnRh2Ir", "space_group": "I4/mmm", "property": "Bader charges", "method": {"name": "r²SCAN, with Bader's analysis of the density", "program": "our DFT code", "known_error": "In our tests on over 100 crystals, our DFT code's and VASP's mean charges of an element differed by 0.01 e in the median, and by about 0.3 e at most, in perchlorates, where our DFT code's match a calculation with all the electrons."}, "notes": ["A Bader charge is not an oxidation state: in a salt it's usually smaller, and in an alloy it also counts how the atoms share the space.", "Our own script averages the atoms' charges, and gives any maximum of the density on a bond between two like atoms of a non-metal or metalloid to those atoms.", "Electrons between the atoms, as in an electride, count as an atom's unless the density has a maximum there.", "The values leave out spin–orbit coupling.", "The remaining notes are on the crystal's structure and ground state.", "r²SCAN can give a metal moments that are too large, or that the real one lacks, and can choose the wrong order."], "structure": {"cell": {"a": 3.798, "c": 7.654}, "sites": [["Mn", "2a", 0, 0, 0], ["Rh", "4d", 0, 0.5, 0.25], ["Ir", "2b", 0, 0, 0.5]], "relaxed_in": "r²SCAN", "starting_structure": "a calculated one from the Alexandria database"}, "values": {"mean_charges_e": {"Mn": 0.93, "Rh": -0.23, "Ir": -0.48}, "mean_basin_volumes_Å3": {"Mn": 9.6, "Rh": 14.5, "Ir": 16.7}}, "ground_state": {"method": "r²SCAN", "program": "our DFT code", "energy_above_hull_meV_per_atom": 2, "magnetic_order": "antiferromagnetic"}, "run_times": {"this_property": ["Our DFT code, r²SCAN single point with Bader charges (8 atoms, 810 k-points, spin-polarised): 83 s on 4 vCPUs (Intel Xeon)."]}}